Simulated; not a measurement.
{"formula": "Ta2WMn", "space_group": "Fm-3m", "property": "orbital make-up of the electronic states", "method": {"name": "r²SCAN, with Löwdin's projections of the states", "program": "our DFT code", "known_error": "In our tests on 61 crystals, our DFT code and VASP agreed within 0.05 eV on a centre and 1 point on a share nine times in ten, but another choice of orbitals often changes a share by 10 to 60% of itself, and typically moves a centre by 0.1 eV, or by 0.3 for an early metal's d and 0.7 for a metal's p."}, "notes": ["Our DFT code projects the states on free atoms' orbitals, made orthogonal by Löwdin's method, and our own script averages over energy, so counts and shares are approximate.", "A shell's centre is the mean energy of the middle 80% of its filled states, over all its element's atoms, and its marks are the means around their 10% and 90% points. Its count includes its share of the bonds, so a formally empty shell has one too.", "Energies are from the Fermi level, and states are counted down to −12 eV, or −17 for Ta 5d and W 5d. A shell may have gaps between its marks, so its centre is a mean and needn't be a level. Weight in a distant band can pull a mark far out, and the centre too.", "Densities of states are of both spins, and are converged to about 5%, except beside narrow peaks and in dips. Those at the Fermi level are averaged over about 0.1 eV, so beside a steep edge they take in its tail.", "The rest of the states lies in shells that aren't named, such as most elements' outer s, or in no orbital, as between the atoms. Most metals' empty p shells aren't projected on, so their neighbours' counts and shares take in part of that weight.", "These states are calculated without spin–orbit coupling, which would split Ta 5d and W 5d.", "The remaining notes are on the crystal's structure and ground state.", "r²SCAN can give a metal moments that are too large, or that the real one lacks, and can choose the wrong order."], "structure": {"cell": {"a": 6.304}, "sites": [["Ta", "8c", 0.25, 0.25, 0.25], ["W", "4a", 0, 0, 0], ["Mn", "4b", 0.5, 0.5, 0.5]], "relaxed_in": "r²SCAN", "starting_structure": "a calculated one from the Alexandria database"}, "values": {"filled_shells": {"Ta 5d": {"electrons_per_atom": 4.0, "centre_eV": -2.34, "lower_mark_eV": -4.3, "upper_mark_eV": -0.7}, "W 5d": {"electrons_per_atom": 5.2, "centre_eV": -2.14, "lower_mark_eV": -4.2, "upper_mark_eV": -0.6}, "Mn 3d": {"electrons_per_atom": 5.9, "centre_eV": -1.6, "lower_mark_eV": -3.4, "upper_mark_eV": -0.4}}, "states_at_the_fermi_level_per_eV_per_atom": 0.49, "mean_states_per_eV_per_atom_in_ranges_from_the_fermi_level": {"−1.5 to 0 eV": 1.32, "−0.3 to 0 eV": 0.83, "0 to 0.3 eV": 0.34, "0 to 1.5 eV": 0.54}, "shares_at_the_fermi_level_percent": {"Mn 3d": 36, "Ta 5d": 27, "W 5d": 19, "the rest": 17}, "states_at_the_fermi_level_per_eV_per_atom_of_its_element": {"Ta 5d": 0.27, "W 5d": 0.38, "Mn 3d": 0.71}}, "ground_state": {"method": "r²SCAN", "program": "our DFT code", "energy_above_hull_meV_per_atom": 91, "magnetic_order": "ferromagnetic"}, "notes_on_the_results": {"notes": ["Within 1.5 eV of the Fermi level the density of states, per eV and atom and averaged over about 0.1 eV, is highest (1.69) at −0.90 eV. It stays above half of that from −2.48 to −0.18 eV, which reaches beyond those 1.5 eV. Within 1.5 eV of the Fermi level it is lowest (0.31) at +0.40 eV."]}, "run_times": {"this_property": ["Our DFT code, r²SCAN single point with density of states (4 atoms, 10×10×10 k-mesh, 18×18×18 k-mesh for the density of states, spin-polarised): 59 s on 4 vCPUs (Intel Xeon)."]}}